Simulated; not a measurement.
{"formula": "Hf6NbSn2", "space_group": "P-62m", "property": "orbital make-up of the electronic states", "method": {"name": "r²SCAN, with Löwdin's projections of the states", "program": "our DFT code", "known_error": "In our tests on 61 crystals, our DFT code and VASP agreed within 0.05 eV on a centre and 1 point on a share nine times in ten, but another choice of orbitals often changes a share by 10 to 60% of itself, and typically moves a centre by 0.1 eV, or by 0.3 for an early metal's d and 0.7 for a metal's p."}, "notes": ["Our DFT code projects the states on free atoms' orbitals, made orthogonal by Löwdin's method, and our own script averages over energy, so counts and shares are approximate.", "A shell's centre is the mean energy of the middle 80% of its filled states, over all its element's atoms, and its marks are the means around their 10% and 90% points. Its count includes its share of the bonds, so a formally empty shell has one too.", "Energies are from the Fermi level, and states are counted down to −17 eV. A shell may have gaps between its marks, so its centre is a mean and needn't be a level. Weight in a distant band can pull a mark far out, and the centre too.", "Densities of states are of both spins, and are converged to about 5%, except beside narrow peaks and in dips. Those at the Fermi level are averaged over about 0.1 eV, so beside a steep edge they take in its tail.", "The rest of the states lies in shells that aren't named, such as most elements' outer s, or in no orbital, as between the atoms. Most metals' empty p shells aren't projected on, so their neighbours' counts and shares take in part of that weight.", "These states are calculated without spin–orbit coupling, which would split Hf 5d and Sn 5p."], "structure": {"cell": {"a": 7.668, "c": 3.893}, "sites": [["Hf", "3f", 0.3998, 0, 0], ["Hf", "3g", 0.7524, 0, 0.5], ["Nb", "1a", 0, 0, 0], ["Sn", "2d", "1/3", "2/3", 0.5]], "relaxed_in": "r²SCAN", "starting_structure": "a calculated one from the Alexandria database"}, "values": {"filled_shells": {"Hf 5d": {"electrons_per_atom": 3.0, "centre_eV": -1.9, "lower_mark_eV": -4.5, "upper_mark_eV": -0.5}, "Nb 4d": {"electrons_per_atom": 4.5, "centre_eV": -2.1, "lower_mark_eV": -3.4, "upper_mark_eV": -1.0}, "Sn 5s": {"electrons_per_atom": 1.3, "centre_eV": -8.22, "lower_mark_eV": -9.3, "upper_mark_eV": -5.0}, "Sn 5p": {"electrons_per_atom": 3.1, "centre_eV": -2.99, "lower_mark_eV": -5.1, "upper_mark_eV": -1.1}}, "states_at_the_fermi_level_per_eV_per_atom": 0.5, "mean_states_per_eV_per_atom_in_ranges_from_the_fermi_level": {"−1.5 to 0 eV": 0.76, "−0.3 to 0 eV": 0.42, "0 to 0.3 eV": 0.88, "0 to 1.5 eV": 0.8}, "shares_at_the_fermi_level_percent": {"Hf 5d": 79, "Nb 4d": 8, "Sn 5p": 6, "the rest": 7}, "states_at_the_fermi_level_per_eV_per_atom_of_its_element": {"Hf 5d": 0.59, "Nb 4d": 0.36, "Sn 5s": 0.008, "Sn 5p": 0.14}}, "ground_state": {"method": "r²SCAN", "program": "our DFT code", "energy_above_hull_meV_per_atom": 57, "magnetic_order": "none"}, "notes_on_the_results": {"notes": ["Within 1.5 eV of the Fermi level the density of states, per eV and atom and averaged over about 0.1 eV, is highest (1.25) at −0.90 eV. It stays above half of that from −2.83 to −0.38 eV, which reaches beyond those 1.5 eV. Within 1.5 eV of the Fermi level it is lowest (0.39) at −0.15 eV."]}, "run_times": {"this_property": ["Our DFT code, r²SCAN single point with density of states (9 atoms, 324 k-points, 1,700-point k-mesh for the density of states): 42 s on 16 vCPUs (Intel Xeon)."]}}